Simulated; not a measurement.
{"material": "amorphous SiO₂/largely crystalline HfO₂ with an oxide layer of 75% Yb and 25% Ba", "family": "dipole layers between amorphous silica and largely crystalline hafnia", "design": {"dopant": "Ba", "codopant": "Yb", "share": 75}, "added_cations_1e14_per_cm2": {"Ba": 1.81, "Yb": 5.44}, "method": "Learned potentials made this structure. NEP89 quenched the two films, and PET-MAD relaxed them, and then, with every mass set to 25 u, melted the middle of the stack at 5000 K, held it at 3200 K for 4.5 ps, cooled it to 1400 K in 9 ps and then to 100 K, and relaxed it. r²SCAN in VASP at 420 eV (PAW, Γ point, dipole correction) then relaxed it for up to 12 steps, towards 0.12 eV/Å. Atoms tagged 0 stayed where the potentials put them, and those tagged 2 moved as one body. A threshold shift is the vacuum step of a blank, which is the same stack with a layer of HfO₂, less this stack's. The learned potential is poor for open 4f shells, so it melted Lu in place of Yb, and only the DFT relaxation tells the two apart. There Yb is trivalent, with its 4f electrons held in the core, so their levels are left out of the gap. Our DFT code has no PAW file of Eu, Gd or Yb with 4f in the core, so VASP calculated these cells. The undoped ones are our DFT code's.", "check_against_measurements": "This method missed its check: for six elements, differences between mean shifts were 0.32 V off, where 0.25 was allowed and predicting no change gives 0.44. That supports a large change's direction, and not its size. The other quantities are unchecked. No measured shift was compared for Ba. No measured shift was compared for Yb.", "limits": "There is no silicon channel, gate metal or fixed charge, and the layer was put at the interface by hand. The potentials have no explicit long-range electrostatics. PET-MAD's energies favour large dipoles more than r²SCAN's do, so it probably exaggerates differences between layers. The slab's free faces can set its gap. The melt's height is fixed by an assumed volume for each oxide, which the added thickness mostly repeats.", "note": "This is one small glass. Its step scatters from glass to glass by 0.6 to 1.2 V, depending on the layer, so only the mean of many is a prediction. A state's shares are of its weight inside VASP's PAW spheres, and another division would give other shares.", "zero_of_the_shifts": "The blank only adds HfO₂ to HfO₂, which should shift nothing, yet its vacuum step lies 0.26 ± 0.05 V from that of the stack with no layer, for an unknown cause. So the zero of these shifts is unsure by about that much, and those from the blank were mostly more negative than the measured ones.", "threshold_shift_of_all_cells_V": {"mean": -0.688, "standard_error": 0.084, "cells": 128, "mean_from_the_stack_with_no_layer": -0.423}, "r2SCAN": {"vacuum_step_hafnia_less_silica_eV": 0.754, "slab_gap_eV": 3.702, "highest_filled_state_shares": {"O": 0.89, "Si": 0.0, "Hf": 0.05, "Yb": 0.05, "Ba": 0.01}, "lowest_empty_state_shares": {"O": 0.6, "Si": 0.27, "Hf": 0.0, "Yb": 0.13, "Ba": 0.01}, "threshold_shift_V": -2.531, "largest_force_left_eV_per_angstrom": 0.346, "dopants": {"Ba": {"effective_coordination_number": 5.42, "oxygen_bond_angstrom": 2.633, "share_of_its_oxygens_on_Si": 0.7, "share_of_its_oxygens_on_Hf": 0.4}, "Yb": {"effective_coordination_number": 5.18, "oxygen_bond_angstrom": 2.197, "share_of_its_oxygens_on_Si": 0.56, "share_of_its_oxygens_on_Hf": 0.63}}, "Si_O_Si_bridges": 40, "oxygens_on_one_Si": 16, "O_O_bonds": 0}, "structure_from_the_learned_potentials": {"cell_angstrom": [10.5, 10.5, 30.0], "elements": "O O Si O Si Si Si O O O O Si O O O O O O O Si O Si O Si O Si Si O O Si O Si O O O O O Si O O Si O Si Si O O Si O O O O Si Si O O O Si O Si O O O O O O O O Si O Si Si O O O O O Hf O O Hf Hf Hf O O Hf O O O O O Hf O O Hf Hf Hf Hf O O O O O Hf O Hf O O O Hf O O O O O O O Hf Hf Hf Hf Hf O Hf Hf O O O O O O Hf O O Hf O O O Hf O O Hf O O O Yb O O Yb O O Ba Ba Yb O O Yb O O Yb O O Yb O", "tags": "1010111001001001011010101001001001000011101110100000010011100111011000101121211111112112222112121211112112212112222211111121211111112111122111111111111111111111111", "positions_angstrom": [[7.839, 5.566, 13.413], [4.858, 1.587, 7.817], [4.864, 6.601, 9.74], [4.294, 5.002, 6.896], [3.075, 1.555, 14.248], [7.172, 4.312, 12.688], [6.498, 9.398, 13.942], [9.667, 4.363, 6.3], [8.791, 8.791, 8.443], [9.661, 10.083, 19.369], [9.619, 6.216, 7.963], [8.195, 3.984, 6.921], [3.744, 5.741, 10.464], [8.882, 0.385, 5.349], [7.023, 5.058, 6.564], [1.61, 5.946, 11.825], [2.601, 3.229, 6.084], [7.814, 2.884, 13.248], [5.586, 4.232, 12.605], [2.325, 1.642, 6.185], [3.191, 8.556, 11.383], [7.65, 1.052, 6.194], [3.258, 1.481, 10.243], [9.894, 7.629, 8.7], [8.754, 2.341, 10.6], [5.708, 5.776, 7.152], [1.197, 8.036, 6.424], [0.178, 4.594, 13.36], [0.794, 8.129, 8.021], [0.125, 5.529, 6.869], [5.575, 7.54, 10.848], [8.999, 10.402, 8.449], [2.305, 1.253, 7.788], [5.526, 9.334, 12.624], [0.942, 1.291, 5.442], [7.701, 0.554, 7.746], [5.988, 5.991, 8.74], [3.509, 1.893, 8.695], [7.9, 8.678, 13.721], [4.351, 6.999, 13.248], [2.145, 1.816, 11.402], [0.524, 9.231, 5.571], [4.563, 8.141, 12.107], [8.241, 1.414, 13.809], [0.184, 6.605, 15.342], [8.339, 3.732, 8.517], [0.757, 4.602, 11.835], [3.242, 3.494, 8.704], [4.696, 9.592, 7.261], [5.389, 7.23, 6.491], [7.774, 2.646, 6.142], [4.857, 0.524, 6.559], [4.173, 8.086, 7.168], [0.62, 4.074, 15.866], [3.883, 7.493, 8.662], [3.593, 0.827, 5.576], [8.718, 3.855, 10.126], [6.854, 0.536, 14.145], [0.849, 5.24, 14.75], [1.544, 5.079, 7.529], [6.196, 0.616, 5.661], [0.678, 1.296, 11.0], [9.198, 10.489, 10.036], [10.34, 7.467, 10.215], [0.556, 6.672, 5.803], [7.621, 4.596, 11.034], [2.596, 1.108, 12.762], [10.387, 0.167, 5.929], [2.803, 8.039, 6.308], [2.924, 4.26, 7.299], [9.586, 1.097, 11.136], [10.269, 0.291, 7.539], [4.998, 2.794, 21.377], [2.782, 4.737, 20.065], [6.054, 4.54, 22.828], [3.026, 1.056, 20.076], [1.78, 6.287, 23.804], [4.974, 6.264, 21.283], [2.654, 8.425, 15.967], [0.862, 7.846, 16.83], [4.145, 6.114, 18.846], [1.484, 10.015, 20.112], [2.002, 1.511, 15.514], [8.493, 8.05, 21.9], [9.465, 1.038, 23.582], [9.986, 6.113, 19.801], [2.551, 9.732, 21.929], [6.053, 1.04, 22.835], [8.251, 2.788, 23.929], [3.109, 8.038, 23.766], [6.942, 6.293, 22.209], [4.397, 0.036, 17.55], [3.253, 7.797, 20.035], [1.78, 9.784, 23.808], [4.043, 8.041, 21.932], [6.943, 2.789, 22.21], [1.41, 6.523, 20.187], [8.249, 6.282, 23.925], [5.094, 7.524, 17.826], [3.705, 5.235, 17.079], [0.175, 9.603, 16.102], [10.26, 3.433, 19.769], [9.466, 4.538, 23.57], [5.756, 8.746, 15.219], [2.755, 3.606, 16.29], [3.105, 1.036, 23.756], [0.028, 2.78, 22.866], [7.279, 9.322, 20.166], [6.943, 9.79, 22.213], [8.408, 4.603, 21.851], [2.516, 6.329, 21.988], [8.248, 9.784, 23.935], [0.027, 6.286, 22.869], [0.027, 9.784, 22.878], [6.052, 8.04, 22.836], [0.74, 4.533, 24.642], [4.04, 4.514, 21.949], [4.024, 1.053, 21.882], [1.814, 2.819, 19.877], [8.486, 4.735, 19.66], [2.711, 10.344, 16.554], [9.43, 8.063, 17.812], [9.465, 8.038, 23.578], [8.99, 8.059, 19.897], [3.107, 4.54, 23.754], [7.634, 2.841, 20.204], [4.097, 0.458, 14.852], [4.993, 9.801, 21.235], [5.609, 4.798, 18.939], [5.901, 5.563, 15.69], [9.221, 10.188, 17.314], [7.511, 6.471, 20.186], [0.739, 1.038, 24.651], [5.972, 4.18, 17.057], [7.211, 10.094, 17.303], [1.773, 6.685, 18.245], [1.704, 9.687, 18.182], [1.778, 2.785, 23.802], [0.738, 8.033, 24.65], [8.448, 0.966, 21.804], [9.268, 1.607, 19.959], [0.505, 8.278, 20.585], [9.4, 1.608, 17.923], [2.561, 2.864, 21.938], [4.376, 7.064, 15.568], [7.102, 2.663, 16.362], [8.159, 4.65, 17.673], [5.814, 0.977, 16.156], [4.559, 2.746, 16.671], [2.033, 2.797, 17.961], [7.982, 6.949, 15.637], [8.175, 7.406, 11.679], [3.677, 4.926, 12.772], [0.63, 1.242, 20.633], [3.425, 3.13, 14.218], [9.21, 3.068, 16.471], [9.066, 0.676, 12.585], [9.127, 1.405, 15.135], [5.673, 9.321, 18.729], [2.471, 5.429, 14.675], [10.187, 4.473, 10.6], [2.044, 7.267, 10.297], [1.962, 3.443, 11.672]]}, "structure_after_r2SCAN": {"cell_angstrom": [10.5, 10.5, 30.0], "elements": "O O Si O Si Si Si O O O O Si O O O O O O O Si O Si O Si O Si Si O O Si O Si O O O O O Si O O Si O Si Si O O Si O O O O Si Si O O O Si O Si O O O O O O O O Si O Si Si O O O O O Hf O O Hf Hf Hf O O Hf O O O O O Hf O O Hf Hf Hf Hf O O O O O Hf O Hf O O O Hf O O O O O O O Hf Hf Hf Hf Hf O Hf Hf O O O O O O Hf O O Hf O O O Hf O O Hf O O O Yb O O Yb O O Ba Ba Yb O O Yb O O Yb O O Yb O", "tags": "1010111001001001011010101001001001000011101110100000010011100111011000101121211111112112222112121211112112212112222211111121211111112111122111111111111111111111111", "positions_angstrom": [[7.793, 5.636, 13.468], [4.858, 1.587, 7.817], [4.885, 6.616, 9.749], [4.294, 5.002, 6.896], [2.896, 1.758, 14.16], [7.14, 4.401, 12.7], [6.333, 9.561, 13.843], [9.667, 4.363, 6.3], [8.791, 8.791, 8.443], [9.459, 10.41, 19.127], [9.619, 6.216, 7.963], [8.195, 3.984, 6.921], [3.755, 5.762, 10.448], [8.882, 0.385, 5.349], [7.023, 5.058, 6.564], [1.628, 6.004, 11.698], [2.601, 3.229, 6.084], [7.832, 2.991, 13.246], [5.56, 4.312, 12.568], [2.325, 1.642, 6.185], [3.173, 8.657, 11.213], [7.65, 1.052, 6.194], [3.225, 1.49, 10.234], [9.894, 7.629, 8.7], [8.671, 2.388, 10.617], [5.708, 5.776, 7.152], [1.197, 8.036, 6.424], [0.064, 4.792, 13.194], [0.794, 8.129, 8.021], [0.125, 5.529, 6.869], [5.584, 7.594, 10.824], [8.999, 10.402, 8.449], [2.305, 1.253, 7.788], [5.421, 9.51, 12.481], [0.942, 1.291, 5.442], [7.701, 0.554, 7.746], [5.988, 5.991, 8.74], [3.509, 1.893, 8.695], [7.746, 8.838, 13.674], [4.26, 7.148, 13.15], [2.056, 1.875, 11.33], [0.524, 9.231, 5.571], [4.515, 8.264, 12.005], [8.134, 1.483, 13.779], [-0.028, 6.874, 15.119], [8.339, 3.732, 8.517], [0.732, 4.689, 11.718], [3.242, 3.494, 8.704], [4.696, 9.592, 7.261], [5.389, 7.23, 6.491], [7.774, 2.646, 6.142], [4.857, 0.524, 6.559], [4.173, 8.086, 7.168], [0.379, 4.326, 15.7], [3.883, 7.493, 8.662], [3.593, 0.827, 5.576], [8.681, 3.897, 10.128], [6.69, 0.696, 14.014], [0.661, 5.49, 14.602], [1.544, 5.079, 7.529], [6.196, 0.616, 5.661], [0.606, 1.348, 10.868], [9.121, 10.53, 10.037], [10.34, 7.491, 10.21], [0.556, 6.672, 5.803], [7.628, 4.688, 11.046], [2.404, 1.192, 12.718], [10.387, 0.167, 5.929], [2.803, 8.039, 6.308], [2.924, 4.26, 7.299], [9.525, 1.148, 11.127], [10.269, 0.291, 7.539], [4.697, 3.116, 21.143], [2.525, 5.048, 19.847], [5.753, 4.87, 22.568], [2.694, 1.394, 19.873], [1.478, 6.616, 23.545], [4.697, 6.572, 21.015], [2.43, 8.655, 15.814], [0.609, 8.12, 16.626], [3.974, 6.36, 18.73], [1.153, 10.351, 19.924], [1.817, 1.779, 15.405], [8.206, 8.379, 21.645], [9.164, 1.368, 23.323], [9.704, 6.451, 19.537], [2.268, 10.047, 21.687], [5.752, 1.37, 22.576], [7.95, 3.118, 23.67], [2.808, 8.368, 23.506], [6.641, 6.622, 21.95], [4.161, 0.279, 17.392], [3.007, 8.048, 19.804], [1.479, 10.114, 23.549], [3.743, 8.359, 21.689], [6.642, 3.119, 21.95], [1.148, 6.833, 19.93], [7.948, 6.612, 23.665], [4.892, 7.75, 17.648], [3.507, 5.456, 16.984], [0.136, 9.977, 16.006], [9.956, 3.769, 19.573], [9.165, 4.868, 23.31], [5.534, 8.929, 15.082], [2.532, 3.848, 16.164], [2.804, 1.366, 23.496], [-0.273, 3.11, 22.607], [7.053, 9.7, 19.949], [6.642, 10.12, 21.953], [8.094, 4.953, 21.597], [2.236, 6.648, 21.747], [7.947, 10.114, 23.676], [-0.274, 6.616, 22.609], [-0.274, 10.114, 22.618], [5.751, 8.37, 22.577], [0.439, 4.863, 24.383], [3.748, 4.831, 21.723], [3.728, 1.372, 21.636], [1.496, 3.144, 19.707], [8.202, 5.072, 19.438], [2.446, 10.554, 16.425], [9.204, 8.413, 17.547], [9.164, 8.368, 23.319], [8.76, 8.402, 19.664], [2.806, 4.87, 23.495], [7.352, 3.167, 19.982], [3.913, 0.663, 14.748], [4.701, 10.115, 20.968], [5.466, 5.074, 18.769], [5.619, 5.751, 15.491], [9.0, 10.548, 17.039], [7.241, 6.834, 19.933], [0.438, 1.368, 24.392], [5.701, 4.409, 16.881], [6.991, 10.365, 17.121], [1.489, 6.955, 18.002], [1.547, 9.915, 18.074], [1.478, 3.115, 23.543], [0.437, 8.362, 24.39], [8.145, 1.295, 21.568], [8.978, 1.929, 19.743], [0.246, 8.57, 20.359], [9.101, 1.941, 17.734], [2.275, 3.205, 21.705], [4.12, 7.301, 15.486], [6.847, 2.947, 16.078], [7.905, 4.93, 17.44], [5.583, 1.212, 16.023], [4.312, 2.977, 16.546], [1.748, 3.135, 17.804], [7.694, 7.151, 15.675], [8.221, 7.443, 11.767], [3.649, 5.068, 12.736], [0.317, 1.588, 20.445], [3.262, 3.321, 14.054], [8.923, 3.376, 16.277], [9.053, 0.765, 12.604], [8.91, 1.433, 15.178], [5.416, 9.583, 18.552], [2.294, 5.634, 14.57], [10.179, 4.498, 10.476], [2.05, 7.337, 10.189], [1.89, 3.5, 11.56]]}, "run_times": ["melt and quench of 2 cells with the learned potential PET-MAD, 64 runs (163 atoms): 3,443 to 9,035 s each on 4 vCPUs (AMD EPYC, Intel Xeon).", "r²SCAN relaxation in VASP, 128 runs (163 atoms): 1,469 to 5,126 s each on 16 vCPUs (AMD EPYC, Intel Xeon).", "HSE06 single point in VASP, 4 runs (163 atoms): 1,320 to 2,649 s each on 16 vCPUs (AMD EPYC, Intel Xeon)."]}